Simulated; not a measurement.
{"formula": "BaIn2O4", "space_group": "P2_1/c", "property": "the band gap in LAK, TASK, mTASK or HLE17, semilocal stand-ins for a hybrid", "method": {"name": "a meta-GGA made for gaps, starting from the crystal as relaxed in r²SCAN", "program": "VASP 6.6.1", "settings": {"functional": "LAK"}, "run_in": "LAK", "in_general": "Each meta-GGA is self-consistent on the ground state's structure and magnetic order, without spin–orbit coupling. Against measured gaps, our mean signed errors for s–p semiconductors and for insulators over 4.5 eV were: TASK +0.1 and −0.5 eV, mTASK +0.4 and +0.5, LAK −0.2 and −2.4, HLE17 −0.3 and −1.7, and r²SCAN −0.6 and −2.5. All were low for oxides with empty d shells, and TASK averaged −0.7 in oxides and fluorides. VASP gives the levels, and our own scripts find the band edges. Any check in GPAW calls Libxc through a wrapper of our own for LAK and HLE17, and makes some of its PAW files afresh."}, "values": {"band_gap_in_LAK_in_eV": 2.1, "excess_of_the_least_direct_gap_over_the_band_gap_in_LAK_in_eV": 0}, "structure": {"cell": {"a": 10.424, "b": 5.847, "c": 14.478, "beta": 110.06}, "sites": [["Ba", "4e", 0.0799, 0.2438, 0.4384], ["Ba", "4e", 0.2461, 0.7436, 0.3092], ["In", "4e", 0.0821, 0.2433, 0.1864], ["In", "4e", 0.2729, 0.7496, 0.5701], ["In", "4e", 0.3784, 0.2457, 0.6929], ["In", "4e", 0.4445, 0.2462, 0.4462], ["O", "4e", 0.0089, 0.0175, 0.2677], ["O", "4e", 0.0914, 0.6948, 0.4463], ["O", "4e", 0.1881, 0.0419, 0.6149], ["O", "4e", 0.2155, 0.5069, 0.6543], ["O", "4e", 0.2833, 0.2025, 0.8168], ["O", "4e", 0.367, 0.5755, 0.9803], ["O", "4e", 0.419, 0.0523, 0.065], ["O", "4e", 0.4614, 0.5958, 0.1917]], "relaxed_in": "r²SCAN", "starting_structure": "a calculated one from the Materials Project"}, "notes_on_the_results": {"notes": ["Band gap in LAK, by VASP, on the structure that r²SCAN gave: 2.10 eV, direct, at Γ.", "Band gap in r²SCAN itself, by our DFT code in the ground state: 1.86 eV, direct, at Γ."]}, "run_times": {"this_calculation": ["VASP, LAK ground state and band-edge search (56 atoms, 12 k-points): 2.6 h on 16 vCPUs (AMD EPYC)."]}}